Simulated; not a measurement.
{"film": "Mo2N", "face": "β-Mo₂N(001)", "precursor": "Mo(PF3)6", "co_reactants": ["(CH3)3CNH2"], "about": "A calculated cycle of thermal atomic layer deposition (ALD), in growth on one face of the film itself, so it says nothing of nucleation on another material. Its values are calculated, and use a measurement only where they say so. The precursor and the process may never have been tried, and volatility wasn't calculated. * marks an adsorbed species, (g) a gas and (s) a solid. Formulas show which atoms are joined, and no multiple bonds.", "caveat": "In rev-vdW-DF2's tests of this slab with Cl, CO and an adatom, a finer k-mesh than the energies' moved an energy of adsorption by up to 0.03 eV (1.3%), a wider cell (where the site was the same) by 0.01 eV (0.4%), and more held layers by 0.01 eV (0.6%), where the percentages are of those energies' mean size. In rev-vdW-DF2 3.5% of the bulk crystal's phonon modes are imaginary, down to 125i cm⁻¹, so it may distort, though this slab didn't. By that functional's static energies this ending would take up more N wherever the film is stable, so a lone fragment here binds to a face that would probably be partly covered. Vibrations are taken on a rigid slab, so by the reduced mass the stretch of a bond to one of its N, other than H's, can be a quarter or more too low. The film is taken to be this form of the crystal, though it may grow in another, or be amorphous.", "series": ["Thermal ALD on β-Mo₂N(001) with (CH3)3CNH2, in which the metal's precursor changes", "Thermal ALD on β-Mo₂N(001) from Mo(PF3)6, in which the co-reactant changes", "Thermal ALD from Mo(PF3)6 and (CH3)3CNH2, in which the film or its face changes"], "conditions": "Mo(PF3)6 at 10 Pa for 2 s, then (CH3)3CNH2 at 100 Pa for 10 s, each followed by 5 s in vacuum.", "method": {"slab": "The slab was cut from the crystal at rev-vdW-DF2's lattice (a = 4.244, c = 7.987 Å), and is 10.3 Å thick, with its lowest 67% of atoms held and Mo and N outermost. In rev-vdW-DF2 it had the lowest surface energy of 12 endings with the film's own formula, of 8 low-index faces that aren't polar, each in its smallest cell.", "dft": "Plane-wave PAW DFT in our DFT code. Each adsorbed fragment and each step was calculated alone on a slab about 11 to 14 Å wide. Learned potentials proposed poses and paths, and rev-vdW-DF2 gave the structures and the adsorbates' harmonic vibrations. r²SCAN+rVV10, optB88-vdW and RPBE are single points on those. optB88-vdW is close kin to rev-vdW-DF2, so their agreement shows little. RPBE has no dispersion, and can leave a molecule unbound on those structures, which acts as a false barrier to its landing, so its kinetics means little for bulky precursors.", "network": "The steps were listed by rule: the loss of each ligand, the scissions of small fragments, chosen transfers of H and of ligands, and the ways to volatile products. A step outside that list may be faster. A metal complex or silane that any of our cycles doses is taken only in the pose in which it lands, even where a step makes it on the face. Some have a form that is lower by 0.2 to about 2 eV, so such a step can be far too slow. A larger ligand breaks down only by the one or two routes that a rough search with the learned potential PET-MAD found easiest, and takes H in one order. That choice matters: for one Ru precursor, adding other cycles' carbon fragments cut the growth 7 to 600 times, and the precursor's own deposition thousands of times. On a nitride the metal can also take one NH3, or a fragment of it, which may have fewer H as ligands leave. It keeps that while its other ligands leave in one assumed order. The metal and its N then join a nitride as at a kink, bare or with one adsorbed O, or in the further run with one halogen, and nitrides can grow in every run. No N bridges two adsorbed metal atoms, and the slab's own N can be bonded to, but leaves only by way of the solid. An amine or a hydrazine gives the metal N only by breaking on the face. For crowding, species with only N, H and the metal count as a co-reactant's, whichever reactant brought their N.", "rates": "Harmonic transition-state theory, on the adsorbates' own modes less a saddle's lowest, with those under 50 cm⁻¹ raised to that, and ideal gases with their full entropy. There's no tunnelling, and equivalent paths count once. Diffusion and a molecule's landing in its adsorbed state are assumed to have no barrier. An atom joins or leaves a solid, with no barrier, as a bare adatom. On a flat face a lone one usually lies well above the solid, so the last ligand may leave more easily at a real step or island. A metal atom can also do so with one of the face's O, as at a kink, and in a further run with one halogen. Either can give etching, which may or may not be real. Where DFT's layers of a compound film's own elements, or of Al or Zn, gather into islands, atoms also pass straight between those and the solids, which can speed etching as well as growth, though a step's values are a lone adatom's. Other atoms first have to leave theirs.", "simulation": "Our own mean-field rate equations, with 15 sites a nm² and nothing fitted to measurements, ran from the clean face for up to 100 cycles. Residues can go on building up for thousands, so even a growth that isn't marked as still changing may later fall, or stop. By-products never return, one with a metal, Si or B but no C or H leaves no faster than its vapour pressure in that functional allows (where it isn't also a reactant, and the calculated solids and 100 Pa of O2 can make it up; RPBE's is often many powers of ten above the others', and can give false etching), and the face keeps its structure. In a cycle, residues stay on top and block the face, and a solid that their chemical potentials favour is only noted. The precursor was also run by itself, on the steps that all its cycles on this face share, and once more with its metal's carbides, nitrides, oxides and phosphides free to grow and one atomic layer of the film within reach. Any carbon of its own can also become graphite, with no barrier, in a third such run, and in no other. In those three its own O, and its N except on a nitride, are crowded as its other fragments are. No other solid has a surface of its own, so the model can miss the growth of an oxide that ends a real window. The cycles ended sooner only where they repeated exactly, or were very slow to integrate. Any others are marked as still changing if their deposit varied by over 5% plus 0.005 atoms a nm² in the last 30, unless they swing. A swing's mean can depend on the time steps. The metal and each calculated compound of the film's two elements can grow, with no barrier to nucleation or to mixing, though a bare metal atom reaches a compound only through its pure solid, and one atomic layer of the earlier film can react in each cycle, or in the whole of a reactant's run by itself. Many windows rest on that depth. Bare foreign adatoms that are under 1e-20 a site name no solid, unless the face also holds islands of them, or bare carbon chains.", "crowding": "A fragment's binding weakens as in DFT's layers of it, or of one with the same two or more atoms other than H, and steeply beyond the densest, which a small cell can make too sharp for a large ligand. Any other, and NH3, is raised by the layer's spreading pressure times its van der Waals footprint, and if it's volatile by at most its binding. Any attraction in DFT's layers is left out, unless single atoms gather into islands. A gas with a calculated vapour pressure counts as volatile above 1e-4 Pa, a sharp switch that can itself start or stop the growth. Only this cycle's own layers lend their curves, so another cycle on this face may crowd the same fragment differently. A molecule that may lie on top of the layer takes almost no room, so one that evaporates slowly can pile up past a layer. A metal complex's saddle is raised as its reactants are, and any other by the mean of its two sides. There are no hydrogen bonds between unlike species, so NH3 and H2O are hindered too much. In 5678 of our rev-vdW-DF2 calculations of a fragment or a saddle in a layer of another, made after this rule was chosen, the mean rise was 0.52 eV, and 0.80 eV by this rule, whose mean error was 0.50 eV (77% of the rises' mean size). 40% of those layers were of O, CO, Cl or F, and 75% on pure metals. A full layer can jam, since a step's products need their whole size in it, which can give a false lack of growth. Growth can be very sensitive to those sizes: making one residue 7% smaller cut one cycle's a hundredfold, and giving fragments that differ only in H their own sizes, in place of one, moved some onsets by over 200 K, in several functionals alike. The model also assumes that H crowds only H, that bare metal atoms crowd only each other, that a co-reactant's own O, N, halogen, Si, B, Al or Zn species crowd only each other (but for O beside a halide or oxide precursor), and that all the rest crowd each other. In DFT's layers those groups do crowd each other. The assumption stands in for a real layer's defects and for reactions on top of it, so the groups' amounts can add up to more than a real face holds. One further run has a single group. Where a layer was calculated in two cells, and its lone fragment binds more strongly in the wider one than in the narrower, that gain is left out, as is any smaller repulsion."}, "checks_against_measurements": ["This model missed our pass mark against published processes (70% of each outcome right, and temperatures within 50 K, better than guessing their median and 75% in order). So did an earlier version, whose cases guided its changes. It ran at its own doses, on flat faces, and is fitted to no case, but wasn't built blind to any. Growth counted, self-limited or not, at any temperature that the paper tried, unless one foreign solid stayed favoured. The figures are rev-vdW-DF2's. Its new cases are too few for a pass. Of 6 processes that grew the metal, it grew it in 3, but all of those are just old cases with one more dose. In 6 that grew an oxide or a nitride, it grew no metal, but nothing else either. For 7 precursors, its temperatures of decomposition were a mean 219 K from the published ones (42% of the absolute temperature; +162 K with its sign), or 120 K (23%; +40 K) if their carbon can become graphite, against 85 K for guessing their median. Many of the published ones are only upper bounds, and one is disputed. On the old cases, which are no test of the changes, it grew the metal in 19 of the 24 that did (RPBE in 4, and rev-vdW-DF2 in 2 if every adsorbate crowds every other), and wrongly in 3 of the 11 that didn't. It was off by 78 K (16%; +58 K) in 18 lowest reported temperatures of growth, against 47 K for guessing, and by 267 K (50%; +255 K) in 8 of decomposition, or 126 K (24%; +37 K) with graphite, against 86 K. Temperatures outside 50 to 650 °C count as those ends, and without graphite 9 of the 15 precursors didn't decompose below 650 °C. Most of the processes that grew the metal burn the ligands of Ru, Rh or Ir, and none confirms the model's growth from a chloride, or of a silicide or an aluminide.", "The model also missed our pass mark on published processes for Co, Cu, Ni, Pt, W and four nitrides, with no silicide or aluminide among them. They were listed beforehand, but the model was then changed after runs on closely related cycles, and a few weren't calculated. In rev-vdW-DF2 it grew the metal in 13 of 15 that did (7 if every adsorbate crowds every other, and 4 in RPBE), though two of those were only a Cu precursor's own decomposition. The count stayed at 13 until more of nitrogen's steps were added, which made it 14, but that came after these results had been seen, so the gain is no test. It grew the metal in just 2 of 12 more that had been set aside as poorer tests. It grew a conducting nitride in 2 of 10 that did, and only from 450 °C. Of 28 that gave an oxide, another nitride or nothing, it wrongly grew the conductor in 11 (4 with that crowding), and nothing in 14. With O₂ or O₃ as the only co-reactant, all 12 processes of Co, Cu, Ni and W really gave oxides, but it gave the metal in 7. It was off by a mean 122 K (23% of the absolute temperature; +89 K with its sign) in 11 lowest reported temperatures of growth, most of all on the nitrides, against 79 K for guessing their median. In 11 temperatures of decomposition, many only bounds and none on Cu or Ni, it was off by 264 K (51%; +264 K), or 135 K (26%; +84 K) with graphite, against 66 K. Those figures count as 650 °C the 2 that didn't grow below that, and the 7 that didn't decompose (1 with graphite).", "Against the tabulated enthalpies of 26 whole reactions of 12 precursors (halides, carbonyls and RuO₄), for each molecule of precursor, the mean absolute error was 1.57 eV (47% of the mean size) in rev-vdW-DF2, 1.59 (47%) in r²SCAN+rVV10, 1.94 (57%) in optB88-vdW and 1.76 (52%) in RPBE. Every one was too far uphill in every method, so the methods' spread doesn't show this error. VASP repeated three of them in all but RPBE, and was a further 0.05 to 0.36 eV uphill (2% to 13% of the error). In rev-vdW-DF2, 93 differences between them of over 0.3 eV (5.1 on average) were 15% off, and 95% had the right sign. So rev-vdW-DF2 missed our pass mark (0.5 eV and 15%). For 3 that burn two precursors' ligands, the mean absolute error was 5.53 eV (8.9% of the mean size) in rev-vdW-DF2, 4.46 (7.1%) in r²SCAN+rVV10, 5.67 (9.1%) in optB88-vdW and 4.88 (7.8%) in RPBE. So rev-vdW-DF2 missed our pass mark (the same).", "Against 15 barriers of small molecules on Ru, Rh, Ir and NiAl, derived from measurements (three are those of functionals that match molecular beams, one of them RPBE), the mean absolute error was 0.41 eV (46% of the mean size) in rev-vdW-DF2, 0.50 (55%) in r²SCAN+rVV10, 0.35 (39%) in optB88-vdW and 0.16 (18%) in RPBE. On average rev-vdW-DF2 put the 7 from the gas 0.56 eV (77%) too low, the 5 splittings on the surface 0.29 eV (31%) too low and the 3 recombinations 0.28 eV (22%) too high. In rev-vdW-DF2, 29 differences between them of over 0.2 eV (0.87 on average) were 58% off, and 86% had the right sign. So rev-vdW-DF2 missed our pass mark (0.2 eV and 25%, with differences under 50% off and 85% right in sign). RPBE met it. Trends between faces are barely tested. No measured case had a halogen, a precursor or a large ligand, or was on Mo or a silicide.", "Against 9 binding energies of H, O and small molecules on Ru, Rh and Ir, derived from measurements, the mean absolute error was 0.33 eV (29% of the mean size) in rev-vdW-DF2, 0.49 (43%) in r²SCAN+rVV10, 0.33 (29%) in optB88-vdW and 0.29 (25%) in RPBE. In rev-vdW-DF2, all of them were too strong. RPBE's error is mostly that of NH₃ and two alkanes, which it binds too weakly or not at all. In rev-vdW-DF2, 7 differences between them of over 0.2 eV (0.61 on average) were 25% off, and 100% had the right sign. So rev-vdW-DF2 missed our pass mark (0.2 eV and 25%, with differences under 50% off and 85% right in sign). Trends between faces are barely tested. No measured case had a halogen, a precursor or a large ligand, or was on Mo or a compound."], "this_network": {"fragments": 118, "steps": {"with a saddle": 171, "with no saddle on their lowest proposed path": 7, "with an estimated top": 22, "dropped, since a fragment of theirs falls apart by itself": 3}, "layers": 15}, "how_steps_are_given": "Each functional's list is the reaction energy and the barrier (electronic, in eV), and log10 of the rate constant per second at 200, 300 and 400 °C. All are for the bare face, and count from reactants that lie apart, so crowding changes them. A rate is the constant times each reactant's coverage, and a landing's is for one site at its dose's pressure. The bonds and the prefactor are rev-vdW-DF2's, and the prefactor goes with the electronic barrier at 300 °C. The lists of fastest steps rank only scissions, chosen transfers and desorption, and not additions or most other reverse steps, which may be faster.", "cycle": {"simulation": "rev-vdW-DF2's at 400 °C", "outcome": "no growth of Mo2N, with solid C favoured", "route": "A closed route for one unit of film, which doesn't run at any useful rate. It's pieced together from the commonest steps in any of that simulation's cycles, with a preference for taking up a co-reactant and for ordinary by-products.", "net": {"reaction": "2 Mo(PF3)6(g) + (CH3)3CNH2(g) → Mo2N(s) + 5/8 CH3C(CH2)CH3(g) + 12 PF3(g) + 3/2 CH4(g)", "electronic energy, and free energy at 200, 300 and 400 °C with each gas at 1 bar, in eV": {"rev-vdW-DF2": [5.27, -4.6, -6.44, -8.24], "r²SCAN+rVV10": [8.0, -1.87, -3.71, -5.51], "optB88-vdW": [5.4, -4.48, -6.31, -8.12], "RPBE": [3.03, -6.85, -8.68, -10.49]}, "agreement": "The functionals agree on the sign at 300 °C, where they differ by up to 4.97 eV, or 79% of its mean size."}, "doses": [{"dose": "Mo(PF3)6", "sum": "2 Mo(PF3)6(g) + N* → Mo2N(s) + 12 PF3(g)", "steps": [{"step": "Mo(PF3)6(g) → Mo(PF3)6*", "times": "2", "rev-vdW-DF2": [0.0, 3.5, 3.5, 3.2], "r²SCAN+rVV10": [-0.91, 0.0, 3.5, 3.5, 3.4], "optB88-vdW": [-0.82, 0.0, 3.5, 3.5, 3.4], "RPBE": [0.47, 0.47, -6.6, -5.5, -4.7]}, {"step": "Mo(PF3)6* → Mo(PF3)5* + PF3*", "times": "2", "note": "Its top isn't a converged saddle, but is held where a learned potential's was. In DFT further bonds parted beyond its top.", "rev-vdW-DF2": [-2.42, 0.82, 3.6, 5.1, 6.1], "r²SCAN+rVV10": [-2.92, 0.64, 5.5, 6.6, 7.4], "optB88-vdW": [-2.41, 0.66, 5.3, 6.4, 7.2], "RPBE": [-0.69, 1.93, -8.2, -4.7, -2.3], "log10_prefactor": 12.3}, {"step": "Mo(PF3)5* → Mo(PF3)4* + PF3*", "times": "2", "note": "Its top isn't a converged saddle, but is held where a learned potential's was.", "rev-vdW-DF2": [-1.33, 6.1, 7.2, 8.0], "r²SCAN+rVV10": [-1.3, 0.52, 6.7, 7.7, 8.3], "optB88-vdW": [-1.18, 0.6, 5.9, 7.0, 7.8], "RPBE": [-1.31, 0.88, 2.9, 4.6, 5.7], "log10_prefactor": 12.3}, {"step": "Mo(PF3)4* → Mo(PF3)3* + PF3*", "times": "2", "rev-vdW-DF2": [-0.03, 0.08, 12.6, 12.7, 12.8], "r²SCAN+rVV10": [0.03, 0.11, 12.3, 12.4, 12.5], "optB88-vdW": [-0.02, 0.08, 12.5, 12.6, 12.7], "RPBE": [-0.22, 0.28, 10.5, 10.9, 11.3], "bonds_at_the_saddle": "Mo–P 2.81 Å", "log10_prefactor": 13.4}, {"step": "Mo(PF3)3* → Mo(PF3)2* + PF3*", "times": "2", "note": "In DFT further bonds parted beyond its top.", "rev-vdW-DF2": [-0.15, 0.32, 9.2, 9.8, 10.2], "r²SCAN+rVV10": [-0.21, 0.33, 9.2, 9.7, 10.1], "optB88-vdW": [-0.12, 0.36, 8.8, 9.4, 9.9], "RPBE": [0.61, 0.71, 5.1, 6.4, 7.3], "bonds_at_the_saddle": "Mo–P 3.85 Å", "log10_prefactor": 12.6}, {"step": "Mo(PF3)2* → Mo(PF3)* + PF3*", "times": "2", "note": "Its lowest proposed path had no saddle. Any further barrier is the height of a pose on that path over the lowest one.", "rev-vdW-DF2": [0.4, 0.78, 4.8, 6.2, 7.3], "r²SCAN+rVV10": [0.55, 0.93, 3.2, 4.9, 6.1], "optB88-vdW": [0.45, 0.78, 4.8, 6.3, 7.3], "RPBE": [0.19, 0.59, 6.8, 7.9, 8.7], "log10_prefactor": 13.1}, {"step": "Mo(PF3)* → Mo* + PF3*", "times": "2", "note": "In DFT further bonds parted beyond its top.", "rev-vdW-DF2": [0.26, 0.26, 10.3, 10.6, 10.8], "r²SCAN+rVV10": [0.39, 0.39, 9.0, 9.8, 10.4], "optB88-vdW": [0.27, 0.27, 10.1, 10.4, 10.6], "RPBE": [0.28, 0.36, 8.3, 8.9, 9.4], "bonds_at_the_saddle": "Mo–P 3.66 Å", "log10_prefactor": 12.9}, {"step": "PF3* → PF3(g)", "times": "12", "rev-vdW-DF2": [1.49, 1.49, 1.4, 4.0, 5.8], "r²SCAN+rVV10": [1.83, 1.83, -2.2, 1.0, 3.2], "optB88-vdW": [1.49, 1.49, 1.4, 4.0, 5.8], "RPBE": [0.78, 0.78, 9.0, 10.3, 11.1], "log10_prefactor": 17.1}, {"step": "Mo* → Mo(s)", "times": "2", "reaction_energy_eV": {"rev-vdW-DF2": -2.04, "r²SCAN+rVV10": -2.27, "optB88-vdW": -1.96, "RPBE": -2.14}}, {"step": "2 Mo(s) + N* → Mo2N(s)", "reaction_energy_eV": {"rev-vdW-DF2": 0.17, "r²SCAN+rVV10": 0.2, "optB88-vdW": 0.15, "RPBE": 0.36}}]}, {"dose": "(CH3)3CNH2", "sum": "(CH3)3CNH2(g) → 5/8 CH3C(CH2)CH3(g) + 3/2 CH4(g) + N*", "steps": [{"step": "(CH3)3CNH2(g) → (CH3)3CNH2*", "rev-vdW-DF2": [-1.59, 0.0, 5.0, 4.9, 4.9], "r²SCAN+rVV10": [-1.75, 0.0, 5.0, 4.9, 4.9], "optB88-vdW": [-1.67, 0.0, 5.0, 4.9, 4.9], "RPBE": [-0.46, 0.0, 4.8, 4.2, 3.8]}, {"step": "(CH3)3CNH2* → CH3C(CH2)(CH3)NH2* + H*", "times": "3/8", "rev-vdW-DF2": [-0.2, 0.65, 6.7, 7.6, 8.3], "r²SCAN+rVV10": [-0.24, 0.68, 6.3, 7.3, 8.0], "optB88-vdW": [-0.12, 0.73, 5.8, 6.9, 7.7], "RPBE": [0.09, 0.89, 4.0, 5.5, 6.5], "bonds_at_the_saddle": "C–H 1.53 Å", "log10_prefactor": 13.3}, {"step": "CH3C(CH2)(CH3)NH2* → CH3C(CH2)2NH2* + H*", "times": "3/8", "rev-vdW-DF2": [-0.38, 0.62, 7.8, 8.6, 9.2], "r²SCAN+rVV10": [-0.34, 0.66, 7.3, 8.2, 8.9], "optB88-vdW": [-0.25, 0.77, 6.2, 7.3, 8.1], "RPBE": [0.04, 0.97, 4.1, 5.5, 6.6], "bonds_at_the_saddle": "C–H 1.50 Å", "log10_prefactor": 14.0}, {"step": "CH3C(CH2)2NH2* → CH3C(CH)(CH2)NH2* + H*", "times": "3/8", "rev-vdW-DF2": [0.02, 0.65, 7.0, 8.0, 8.8], "r²SCAN+rVV10": [0.06, 0.67, 6.8, 7.9, 8.6], "optB88-vdW": [0.09, 0.66, 6.8, 7.9, 8.7], "RPBE": [0.12, 0.69, 6.5, 7.7, 8.5], "bonds_at_the_saddle": "C–H 1.80 Å", "log10_prefactor": 13.7}, {"step": "(CH3)3CNH2* → CH3C(CH3)CH3* + NH2*", "times": "5/8", "rev-vdW-DF2": [-0.3, 1.31, 0.9, 3.0, 4.5], "r²SCAN+rVV10": [-0.43, 1.38, 0.1, 2.4, 4.0], "optB88-vdW": [-0.32, 1.3, 1.0, 3.1, 4.6], "RPBE": [0.04, 1.45, -0.7, 1.7, 3.4], "bonds_at_the_saddle": "C–N 2.39 Å", "log10_prefactor": 14.5}, {"step": "CH3C(CH)(CH2)NH2* → CH3C(C)(CH2)NH2* + H*", "times": "3/8", "rev-vdW-DF2": [-0.25, 0.28, 11.1, 11.5, 11.7], "r²SCAN+rVV10": [-0.13, 0.34, 10.5, 11.0, 11.3], "optB88-vdW": [-0.12, 0.38, 10.1, 10.7, 11.0], "RPBE": [-0.17, 0.33, 10.6, 11.1, 11.4], "bonds_at_the_saddle": "C–H 1.43 Å", "log10_prefactor": 14.0}, {"step": "CH3C(C)(CH2)NH2* → CH3C(C)CH2* + NH2*", "times": "3/8", "rev-vdW-DF2": [-0.51, 1.02, 4.6, 6.4, 7.6], "r²SCAN+rVV10": [1.08, 4.0, 5.9, 7.2], "optB88-vdW": [-0.54, 0.95, 5.4, 7.0, 8.2], "RPBE": [-0.4, 0.98, 5.1, 6.8, 8.0], "bonds_at_the_saddle": "C–N 2.31 Å", "log10_prefactor": 15.4}, {"step": "CH3C(CH3)CH3* → CH3C(CH2)CH3* + H*", "times": "5/8", "rev-vdW-DF2": [-0.38, 0.36, 10.5, 11.0, 11.3], "r²SCAN+rVV10": [-0.35, 0.42, 9.8, 10.4, 10.9], "optB88-vdW": [-0.28, 0.46, 9.4, 10.1, 10.6], "RPBE": [-0.13, 0.59, 8.0, 9.0, 9.6], "bonds_at_the_saddle": "C–H 1.55 Å", "log10_prefactor": 14.1}, {"step": "CH3C(CH2)CH3* → CH3C(CH2)CH3(g)", "times": "5/8", "rev-vdW-DF2": [1.43, 1.43, 2.5, 5.1, 6.9], "r²SCAN+rVV10": [1.68, 1.68, -0.2, 2.9, 5.0], "optB88-vdW": [1.44, 1.44, 2.4, 5.0, 6.8], "RPBE": [0.12, 0.12, 13.0, 13.1, 13.1], "log10_prefactor": 17.7}, {"step": "CH3C(C)CH2* → CH2CC* + CH3*", "times": "3/8", "rev-vdW-DF2": [0.01, 0.99, 3.3, 5.0, 6.2], "r²SCAN+rVV10": [-0.1, 0.99, 3.3, 5.0, 6.3], "optB88-vdW": [0.01, 0.99, 3.3, 5.1, 6.3], "RPBE": [0.08, 1.09, 2.2, 4.2, 5.5], "bonds_at_the_saddle": "C–C 2.06 Å", "log10_prefactor": 13.7}, {"step": "CH2CC* → CH2C* + C*", "times": "3/8", "rev-vdW-DF2": [-0.71, 1.71, -3.6, -0.5, 1.7], "r²SCAN+rVV10": [-0.67, 1.85, -5.1, -1.7, 0.7], "optB88-vdW": [-0.64, 1.69, -3.4, -0.3, 1.9], "RPBE": [-0.61, 1.57, -2.1, 0.8, 2.8], "bonds_at_the_saddle": "C–C 2.05 Å", "log10_prefactor": 14.6}, {"step": "NH2* → NH* + H*", "rev-vdW-DF2": [-0.28, 1.1, 2.9, 4.7, 6.0], "r²SCAN+rVV10": [-0.14, 1.23, 1.5, 3.5, 5.0], "optB88-vdW": [-0.21, 1.15, 2.4, 4.3, 5.6], "RPBE": [-0.09, 1.25, 1.4, 3.4, 4.9], "bonds_at_the_saddle": "N–H 1.34 Å", "log10_prefactor": 14.4}, {"step": "NH* → H* + N*", "rev-vdW-DF2": [-0.07, 1.09, 2.9, 4.7, 6.0], "r²SCAN+rVV10": [-0.04, 1.09, 2.9, 4.7, 5.9], "optB88-vdW": [-0.01, 1.12, 2.5, 4.4, 5.7], "RPBE": [0.01, 1.11, 2.6, 4.5, 5.8], "bonds_at_the_saddle": "N–H 1.45 Å", "log10_prefactor": 14.3}, {"step": "CH2C* + H* → CH3C*", "times": "3/8", "rev-vdW-DF2": [0.2, 0.55, 6.4, 7.6, 8.3], "r²SCAN+rVV10": [0.18, 0.55, 6.4, 7.6, 8.4], "optB88-vdW": [0.14, 0.52, 6.8, 7.9, 8.6], "RPBE": [0.11, 0.5, 7.0, 8.0, 8.7], "bonds_at_the_saddle": "C–H 1.71 Å", "log10_prefactor": 12.4}, {"step": "CH3C* → CH3* + C*", "times": "3/8", "rev-vdW-DF2": [-0.18, 0.78, 6.0, 7.4, 8.5], "r²SCAN+rVV10": [-0.21, 0.83, 5.6, 7.1, 8.1], "optB88-vdW": [-0.18, 0.79, 6.0, 7.4, 8.4], "RPBE": [-0.09, 0.77, 6.2, 7.6, 8.6], "bonds_at_the_saddle": "C–C 2.03 Å", "log10_prefactor": 14.3}, {"step": "C* + H* → CH*", "times": "3/4", "rev-vdW-DF2": [0.25, 0.76, 4.5, 6.0, 7.0], "r²SCAN+rVV10": [0.2, 0.73, 5.0, 6.4, 7.3], "optB88-vdW": [0.16, 0.74, 4.8, 6.3, 7.2], "RPBE": [0.09, 0.7, 5.3, 6.6, 7.5], "bonds_at_the_saddle": "C–H 1.51 Å", "log10_prefactor": 12.8}, {"step": "CH* + H* → CH2*", "times": "3/4", "rev-vdW-DF2": [0.59, 0.66, 5.2, 6.6, 7.5], "r²SCAN+rVV10": [0.54, 0.62, 5.7, 7.0, 7.8], "optB88-vdW": [0.54, 0.63, 5.5, 6.8, 7.7], "RPBE": [0.53, 0.61, 5.7, 7.0, 7.9], "bonds_at_the_saddle": "C–H 1.48 Å", "log10_prefactor": 12.4}, {"step": "CH2* + H* → CH3*", "times": "3/4", "rev-vdW-DF2": [0.22, 0.87, 3.1, 4.9, 6.1], "r²SCAN+rVV10": [0.15, 0.87, 3.1, 4.9, 6.1], "optB88-vdW": [0.08, 0.78, 4.1, 5.7, 6.8], "RPBE": [0.0, 0.76, 4.3, 5.8, 6.9], "bonds_at_the_saddle": "C–H 1.70 Å", "log10_prefactor": 12.5}, {"step": "CH3* + H* → CH4*", "times": "3/2", "rev-vdW-DF2": [0.08, 0.82, 3.8, 5.5, 6.7], "r²SCAN+rVV10": [0.05, 0.86, 3.4, 5.2, 6.4], "optB88-vdW": [-0.02, 0.79, 4.2, 5.8, 6.9], "RPBE": [-0.25, 0.66, 5.6, 7.0, 7.9], "bonds_at_the_saddle": "C–H 1.53 Å", "log10_prefactor": 12.7}, {"step": "CH4* → CH4(g)", "times": "3/2", "rev-vdW-DF2": [0.21, 0.21, 11.5, 11.8, 11.9], "r²SCAN+rVV10": [0.29, 0.29, 10.6, 11.0, 11.2], "optB88-vdW": [0.24, 0.24, 11.3, 11.5, 11.7], "RPBE": [-0.19, 0.0, 13.0, 13.1, 13.1], "log10_prefactor": 13.6}]}]}, "competing_reactions": {"fastest_steps_of_each_reactant_and_ligand": {"Mo(PF3)6*": [{"step": "Mo(PF3)6* → Mo(PF3)6(g)", "rev-vdW-DF2": [12.0, 12.8, 13.1], "r²SCAN+rVV10": [0.91, 0.91, 8.5, 10.0, 11.0], "optB88-vdW": [0.82, 0.82, 9.4, 10.7, 11.6], "RPBE": [-0.47, 0.0, 13.0, 13.1, 13.1], "log10_prefactor": 17.9}, {"step": "Mo(PF3)6* → Mo(PF3)5* + PF3*", "values": "as above"}], "(CH3)3CNH2*": [{"step": "(CH3)3CNH2* → CH3C(CH2)(CH3)NH2* + H*", "values": "as above"}, {"step": "(CH3)3CNH2* → (CH3)3CNH2(g)", "rev-vdW-DF2": [1.59, 1.59, 1.1, 3.9, 5.8], "r²SCAN+rVV10": [1.75, 1.75, -0.5, 2.5, 4.7], "optB88-vdW": [1.67, 1.67, 0.2, 3.2, 5.2], "RPBE": [0.46, 0.46, 13.0, 13.1, 13.1], "log10_prefactor": 17.9}, {"step": "(CH3)3CNH2* → CH3C(CH3)CH3* + NH2*", "values": "as above"}], "PF3*": [{"step": "PF3* → PF2* + F*", "note": "Its lowest proposed path had no saddle. Any further barrier is the height of a pose on that path over the lowest one. In DFT further bonds parted beyond its top.", "rev-vdW-DF2": [-1.03, 0.0, 13.0, 13.1, 13.1], "r²SCAN+rVV10": [-1.08, 0.0, 13.0, 13.1, 13.1], "optB88-vdW": [-1.06, 0.0, 13.0, 13.1, 13.1], "RPBE": [-0.96, 0.0, 13.0, 13.1, 13.1], "log10_prefactor": 13.1}, {"step": "PF3* → PF3(g)", "values": "as above"}]}, "the_precursor_alone": {"about": "One dose and purge of the precursor on the clean face at 400 °C, in rev-vdW-DF2's simulation.", "gases_given_off_less_taken_up_per_nm2": {}, "left_on_each_nm2": {"N*": 5.0, "F*": 0.065}}, "by_thermodynamics": {"about": "Each reactant's most favourable overall reaction by itself or with the film, whatever its rate, among the calculated solids and this network's gases, by rev-vdW-DF2's free energy at 300 °C.", "Mo(PF3)6": {"reaction": "Mo(PF3)6(g) → 5/18 Mo3P(s) + 1/6 MoF5(s) + 103/18 PF3(g)", "electronic energy, and free energy at 200, 300 and 400 °C with each gas at 1 bar, in eV": {"rev-vdW-DF2": [2.72, -1.5, -2.29, -3.07], "r²SCAN+rVV10": [3.95, -0.27, -1.06, -1.84], "optB88-vdW": [2.8, -1.42, -2.21, -2.99], "RPBE": [1.64, -2.57, -3.37, -4.15]}, "agreement": "The functionals agree on the sign at 300 °C, where they differ by up to 2.31 eV, or 103% of its mean size."}, "(CH3)3CNH2": {"reaction": "9 Mo2N(s) + (CH3)3CNH2(g) → 4 Mo2C(s) + 10 MoN(s) + 11/2 H2(g)", "electronic energy, and free energy at 200, 300 and 400 °C with each gas at 1 bar, in eV": {"rev-vdW-DF2": [-1.06, -4.14, -4.53, -4.91], "r²SCAN+rVV10": [-0.79, -3.88, -4.26, -4.65], "optB88-vdW": [-1.09, -4.17, -4.56, -4.95], "RPBE": [0.55, -2.53, -2.92, -3.31]}, "agreement": "The functionals agree on the sign at 300 °C, where they differ by up to 1.64 eV, or 40% of its mean size."}}, "decomposition_in_the_gas": {"method": "Single points in Gaussian bases in our DFT code, on PBE0-D3(BJ) structures, for the single steps that a search with the learned potential OrbMol-v2 found likeliest. Saddles have transition-state theory's rates, and bonds that break without one a ceiling, from rejoining at every collision. The rates are for 10 Pa of the vapour in 100 Pa of N2, and are forward ones alone, so less is lost where the products rejoin. Surfaces, chains and routes of several steps aren't counted, and can be far faster. Against 5 measured rates of silanes' and aluminium alkyls' eliminations at high pressure, the rates were off by a mean factor of 18.1 in ωB97M-V, 19.8 in PBE0-D3(BJ) and 86.0 in r²SCAN-D4. As free-energy barriers, in ωB97M-V, 8 differences between them of over 0.2 eV (0.68 on average) were 29% off, and 100% had the right sign. So ωB97M-V missed our pass mark (tenfold, with differences under 50% off and 85% right in sign). No transition metal's rate was checked, nor the slowing at low pressure. These rates aren't in the simulation.", "Mo(PF3)6": {"fastest_at_400_°C": "Mo(PF3)6 → Mo(PF3)5 + PF3", "log10 of a ceiling on the calculated channels' forward rate per second at 200, 300 and 400 °C": {"ωB97M-V": [0.9, 4.5, 6.5], "PBE0-D3(BJ)": [0.1, 3.7, 6.2], "r²SCAN-D4": [0.7, 4.3, 6.5], "ωB97M(2)": [-0.1, 3.6, 6.1]}}, "(CH3)3CNH2": {"fastest_at_400_°C": "(CH3)3CNH2 → CH3C(CH3)NH2 + CH3", "log10 of a ceiling on the calculated channels' forward rate per second at 200, 300 and 400 °C": {"ωB97M-V": [-17.9, -11.6, -7.0], "PBE0-D3(BJ)": [-16.1, -9.9, -5.6], "r²SCAN-D4": [-13.8, -7.9, -3.9], "ωB97M(2)": [-18.6, -12.3, -7.6], "CCSD(T)": [-18.3, -11.8, -7.1]}}}}, "simulated_growth": {"about": "Simulated every 25 °C. Growth is the metal's atoms a nm² in the last cycle, and counts from 0.15. It's unlimited, as in chemical vapour deposition, if it's over 30 or if a dose of the precursor by itself still deposits over a quarter as much after 200 to 1,900 s of it, on the shared steps, which lack any traps or routes that this cycle's add. That deposit may then still be changing, by tenfold or more. What one reactant deposits otherwise is named at about that share, and etching is a net loss of the metal. Such rates assume an endless supply of gas. Self-limited growth needn't be saturated, since the cycle may clear the residues that stop a reactant by itself. A window is where growth is self-limited, the metal's share of the deposit is within 9 at.% of the film's, the precursor doesn't go on depositing with its residues, and no foreign solid is named. One is named only if it's favoured at the end of every dose (in unlimited growth, of the precursor's), among the elements and the incomplete set of compounds, nearly all binary, that were calculated. The face also has to hold over one atom a nm² of each of its foreign elements, even if only in whole ligands, so a solid may be favoured within a window too. Of several, the one that gains most for each of its atoms is named, though another may be more stable. All four functionals put every checked deposition from a halide, a carbonyl or RuO4 too far uphill, by about half of its enthalpy's mean size, so a lack of growth, or etching, may be false even where they agree.", "doubt": "On a nitride the model has only some of the states through which a real cycle may run, and the metal has to lose its halogens and organic ligands before it joins the film. That can decide the outcome, so a lack of growth may be false.", "rev-vdW-DF2": {"outcomes": {"50 to 650 °C": "no growth of Mo2N, with solid C favoured"}, "°C": [100, 150, 200, 250, 300, 350, 400], "Mo in a cycle": [0, 0, 0, 0, 0, 0, 0], "N in a cycle": [0, 0, 0, 0, 0, 0, 0], "Mo from the precursor alone": [0, 0, 0, 0, 0, 0, 0], "where_the_film_loses_almost_only_N,_which_can't_last": "550 to 575 °C", "at_400_°C_where_the_cycles_give_no_growth": {"left_on_each_nm2": {"N*": 5.6, "C*": 3.1, "CH2CC*": 2.7, "C2*": 0.18}, "most_limiting_step": "(CH3)3CNH2* → CH3C(CH2)(CH3)NH2* + H*, in the dose and purge of (CH3)3CNH2. Its barrier on the bare face is 0.65 eV. Made ten times faster both ways, it raises the growth a few cycles later from 2.1e-08 to 9.3e-08, the most of 29 tried that pile up no residue. Over the last 20 of 200 more cycles the mean growth is 1.7e-08 with that haste, and 5.6e-09 without."}}, "r²SCAN+rVV10": {"outcomes": {"50 to 75 °C": "no growth of Mo2N, with solid MoC favoured", "100 to 650 °C": "no growth of Mo2N, with solid C favoured"}, "°C": [100, 150, 200, 250, 300, 350, 400], "Mo in a cycle": [0, 0, 0, 0, 0, 0, 0], "N in a cycle": [0, 0, 0, 0, 0, 0, 0], "Mo from the precursor alone": [0, 0, 0, 0, 0, 0, 0], "where_the_film_loses_almost_only_N,_which_can't_last": "550 to 575 °C", "at_400_°C_where_the_cycles_give_no_growth": {"left_on_each_nm2": {"N*": 5.6, "C*": 2.8, "CH2CC*": 2.8, "PF*": 0.53}}}, "optB88-vdW": {"outcomes": {"50 °C": "no growth of Mo2N, with solid MoC favoured", "75 to 650 °C": "no growth of Mo2N, with solid C favoured"}, "°C": [100, 150, 200, 250, 300, 350, 400], "Mo in a cycle": [0, 0, 0, 0, 0, 0, 0], "N in a cycle": [0, 0, 0, 0, 0, 0, 0], "Mo from the precursor alone": [0, 0, 0, 0, 0, 0, 0], "where_the_film_loses_almost_only_N,_which_can't_last": "525 to 550 °C", "at_400_°C_where_the_cycles_give_no_growth": {"left_on_each_nm2": {"N*": 5.6, "C*": 3.3, "CH2CC*": 1.9, "C2*": 0.67}, "most_limiting_step": "None was confirmed. Making (CH3)3CNH2* → CH3C(CH2)(CH3)NH2* + H* ten times faster both ways raises the growth a few cycles later from 1.7e-08 to 1.5e-07, the most of 32 tried that pile up no residue, but that gain fades. Over the last 20 of 200 more cycles the mean growth is 7.4e-09 with that haste, and -8.8e-09 without. No other step was followed so long."}}, "RPBE": {"outcomes": {"50 to 300 °C": "no growth of Mo2N", "325 to 650 °C": "no growth of Mo2N, with solid Mo2C favoured"}, "°C": [100, 150, 200, 250, 300, 350, 400], "Mo in a cycle": [0, 0, 0, 0, 0, 0, 0], "N in a cycle": [0, 0, 0, 0, 0, 0, 0], "Mo from the precursor alone": [0, 0, 0, 0, 0, 0, 0], "still_changing_in_the_last_cycle": "450 °C", "where_the_film_loses_almost_only_N,_which_can't_last": "425 °C", "at_400_°C_where_the_cycles_give_no_growth": {"left_on_each_nm2": {"N*": 5.7, "C*": 3.0}, "most_limiting_step": "None was confirmed. Making CH2* → CH* + H* ten times faster both ways raises the growth a few cycles later from 3.4e-07 to 1.1e-06, the most of 38 tried that pile up no residue, but that gain fades. Over the last 20 of 200 more cycles the mean growth is -7.6e-08 with that haste, and -3.9e-08 without. No other step was followed so long."}}, "rev-vdW-DF2, if every adsorbate crowds every other": {"50 °C": "no growth of Mo2N, with solid MoC favoured", "75 to 650 °C": "no growth of Mo2N, with solid C favoured"}}, "one_simulated_cycle": {"about": "Cycle 100 of rev-vdW-DF2's simulation at 400 °C, on each nm². Only the largest amounts are given.", "doses": [{"dose": "Mo(PF3)6", "gases_given_off_less_taken_up": {}, "left_after_its_purge": {"N*": 5.6, "C*": 3.1, "CH2CC*": 2.7, "C2*": 0.18}, "change_in_solids": {}}, {"dose": "(CH3)3CNH2", "gases_given_off_less_taken_up": {}, "left_after_its_purge": {"N*": 5.6, "C*": 3.1, "CH2CC*": 2.7, "C2*": 0.18}, "change_in_solids": {}}]}, "simulated_window_up_to_400_°C": {"rev-vdW-DF2": "none", "r²SCAN+rVV10": "none", "optB88-vdW": "none", "RPBE": "none", "agreement": "No functional has one.", "rev-vdW-DF2, if every adsorbate crowds every other": "none"}}